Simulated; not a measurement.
{"formula": "SrCaF4", "space_group": "R-3m", "property": "point defect", "of": {"defect": "interstitial F"}, "method": {"name": "HSE06 supercell at one k-point, with the atoms held where r²SCAN left them after a search in PBEsol, and corrected for its size", "program": "VASP 6.6.1, with our DFT code for the band gap and the permittivities, and pydefect 0.10.1 for the correction"}, "notes": ["Charges from +1 to −1 were calculated, in a supercell of 66 atoms whose images lie 10.5 Å apart. There, at one mean-value k-point, away from Γ, VASP relaxed nine defect structures with PBEsol, and then, with r²SCAN, the best at each charge that the defect held. A relaxation stops, often at its first step in the second functional, once it is predicted to gain under 4 meV more in the first or 8 meV in the second, and that gain is counted. One that runs out of steps may have up to 50 meV left. The size correction (after Kumagai and Oba) uses a static permittivity of 6.8 to 7.6 by axis.", "Each charge's spin was chosen at a k-point that splits degenerate levels, and in PBEsol unless another came close there, so a higher one may be the true one. Only its likeliest places were calculated, so a lower one may have been missed. Only the nearest neighbours are listed, so longer bonds may be left out.", "The remaining notes are on the crystal's structure and ground state.", "The gap of a halide in r²SCAN is typically 25 to 35% too narrow, by our tests."], "caution": "Some of these results are doubtful; see the notes after them.", "structure": {"cell": {"a": 3.979, "c": 19.408}, "sites": [["Sr", "3a", 0, 0, 0], ["Ca", "3b", 0, 0, 0.5], ["F", "6c", 0, 0, 0.1292], ["F", "6c", 0, 0, 0.3794]], "relaxed_in": "r²SCAN", "starting_structure": "a calculated one from the Alexandria database"}, "values": {"host_band_gap_eV": 9.04, "stable_charges": [1, 0, -1], "transition_levels": [{"charges": "+1/0", "above_valence_band_eV": 0.62, "below_conduction_band_eV": 8.42}, {"charges": "0/-1", "above_valence_band_eV": 1.86, "below_conduction_band_eV": 7.18}]}, "ground_state": {"method": "r²SCAN", "program": "our DFT code", "energy_above_hull_meV_per_atom": 15, "magnetic_order": "none"}, "notes_on_the_results": {"notes": ["VASP then ran HSE06 on three of the defect's structures and on the perfect cell, with the atoms held. Those are the states that were stable in r²SCAN or might become so, and the hybrid hasn't tested any other charge. The valence-band top is the perfect cell's highest level, moved by r²SCAN's step from its k-point to the true top, and the gap of 9.0 eV is HSE06's by our DFT code.", "As the Fermi level rises through the gap, the defect's charge goes from +1 to 0, then −1. (+1/0) lies 0.62 eV above the valence-band top and 8.42 eV below the conduction-band bottom. (0/−1) lies 1.86 eV above the valence-band top and 7.18 eV below the conduction-band bottom.", "Counting from the valence-band top, the study from r²SCAN's energies, in the same gap, has (+1/0) at 0.91 eV; (0/−1) at 1.96 eV.", "At a charge of −1, it has 8 F at 2.55 to 2.65 Å, 3 Sr at 2.60 Å and 3 Ca at 2.76 Å. At a charge of 0, with one unpaired electron and 95% of the atoms' spin on two F, it has 1 F at 2.03 Å. At a charge of +1, it has 2 F at 1.71 to 1.78 Å.", "At a charge of +1, HSE06 leaves a force of 1.2 eV/Å, net of any in the perfect cell, on an atom, so that state might gain up to some tenths of an eV by relaxing.", "In the study in r²SCAN, the last hole at a charge of +1 is bound hardly more deeply, if at all, than one that traps itself in the perfect crystal, which gains 2.08 eV with its self-interaction avoided. So it may belong or pass to the host, and that charge may not be stable. HSE06 often makes so wide a gap too narrow, by a few tenths of an eV or, in the widest, by over 2 eV, so levels may lie further from one edge or both than is given, and one just inside the true gap may be missed.", "Another form of this crystal is 1 meV per atom lower, so this one may be unstable to a distortion that this supercell can't hold."], "on_the_method": {"known_error": "This sort of defect wasn't checked systematically, but donors' levels deeper than 0.1 eV were 0.3 eV from measured ones on average, and anion vacancies' 0.5 eV."}}, "run_times": {"this_property": ["Our DFT code, r²SCAN single point (6 atoms, 108 k-points): 5 s on 4 vCPUs (Intel Xeon).", "Our DFT code, HSE06 single point with band energies (6 atoms, 64 k-points, bands at 1 k-point): 9 s on 16 vCPUs (AMD EPYC).", "Our DFT code, r²SCAN single point with band energies (6 atoms, 256 k-points, bands at 4 k-points): 8 s on 4 vCPUs (Intel Xeon).", "Our DFT code, r²SCAN DFPT Γ-point phonons, permittivity and Born charges with their ground state (6 atoms, 108 k-points, further k-points of its own for the field's response): 30 s on 4 vCPUs (Intel Xeon).", "pydefect, finite-size charge corrections, 11 runs: 2 to 3 s each on 4 vCPUs (AMD EPYC), summing to 30 s.", "Its runs, timed or not, include those on the perfect crystal, and the semilocal search for the defect's structures."]}}